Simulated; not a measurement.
{"material": "CaMg₂ on H-terminated diamond(111)", "family": "contacts to diamond", "design": {"semiconductor": "diamond", "face": "(111)", "contact": "CaMg2", "termination": "H"}, "name": "CaMg₂ on H-terminated diamond(111)", "semiconductor": "diamond", "semiconductor_face": "(111)", "contact": "CaMg2", "contact_structure": "relaxed from COD 4313238", "contact_space_group": "P6_3/mmc", "spin": "none, so any magnetic order is left out", "terminating_element": "H", "segregated_element": null, "method": "Periodic cells of alternating semiconductor and contact, each with two interfaces and its own orientation of the contact, which takes the strain. The learned potential PET-MAD chose each cell's endings and arrangement. Our DFT code then relaxed all but the semiconductor's middle in r²SCAN (PAW, 480 eV). A barrier joins r²SCAN's Fermi level to the bulk's HSE06 band edges through the electrostatic potential in that middle, with spin–orbit coupling in the valence edge. It and the interface energy are means of the cell's two interfaces. The interface energy is against the bulk semiconductor and the strained contact, whose strain energy is the learned potential's, at the chemical potentials given, which are in the middle of any range that is left free, and against the pure element for any added atoms. That with no reservoir has each cell at the potentials that favour it least, of those that the two crystals allow. A relaxation has settled once its forces are under 0.12 eV/Å and the next step promises under 0.03 eV, or once they are under 0.35 eV/Å and two steps have gained under 0.03 eV.", "check_against_measurements": {"summary": "This method failed its comparison with measurements on such contacts. Against published hole barriers of 38 contacts on bare or terminated diamond, it was 0.62 eV off (root mean square), and 0.31 eV too high on average. The difference between two contacts or terminations was 0.66 eV off, which ties with the 0.67 eV of predicting none. Compounds and interface energies are unchecked. That comparison came before terminated faces were made to keep their order, and a rerun of most of those cases was no better. The calculated gap is 5.30 eV, against a measured 5.47 (as quoted by Baumann and Nemanich, Journal of Applied Physics 83, 2072, 1998). So these values are this method's, and aren't known to be a real contact's.", "properties": {}}, "notes": ["with one cell, the barrier is that of the arrangement found, and another search could give a different one", "the interface energy includes the added atoms' binding, against their own gas or crystal, so it can be negative", "every interface is clean and at 0 K; the search lets the outer 3 to 4 Å of each crystal mix, which for a reactive metal can take up most or all of the contact, as that may be only 11 Å thick", "the search is short and can miss the lowest arrangement, and the barriers have no image lowering or band bending", "the k-mesh is shifted to leave out the zone's centre, so states at a band's very edge aren't sampled; a negative barrier means that the Fermi level lies in the band, and its size is rough", "VASP supplied the band edges' small steps from the k-mesh to the true extrema, and the spin–orbit shift", "each face has one terminating atom for each of its outer atoms, and the search favoured arrangements that keep that layer on it under the contact"], "electron_barrier_eV": 3.69, "hole_barrier_eV": 1.6, "hse06_band_gap_eV": 5.3, "interface_energy_J_per_m2": -0.36, "interface_energy_with_no_reservoir_J_per_m2": -0.29, "values_are": "means over the cells", "cells_without_a_result": 0, "barrier_standard_error_eV": 0.14, "barrier_standard_error_is": "from the 0.14 eV by which such a contact's cells usually scatter", "chemical_potentials_against_the_elements_eV": {"C": 0.0, "Ca": -0.2, "Mg": -0.1}, "cells": [{"contact_face": "(0001)", "contact_strains_percent": [7.0, 7.0], "area_angstrom2": 38.4, "formula": "C140H14Ca10Mg17", "electron_barrier_eV": 3.69, "hole_barrier_eV": 1.6, "interface_energy_J_per_m2": -0.36, "k_mesh": [6, 6, 1], "largest_force_eV_per_angstrom": 0.133, "relaxation_settled": true, "thickest_mixed_layer_angstrom": 0.0, "contact_atoms": 27, "contact_atoms_over_3.6_angstrom_from_the_semiconductors": 27, "structure_from_the_learned_potential": {"lattice_angstrom": [[-1.259, 6.541, 0.0], [-5.035, -4.361, 0.0], [-1.275, -3.687, 46.894]], "species": ["Mg", "Mg", "Mg", "Ca", "Mg", "Ca", "H", "H", "H", "H", "H", "H", "H", "C", "C", "C", "C", "C", "C", "C", "C", "C", "C", "C", "C", "C", "C", "C", "C", "C", "C", "C", "C", "C", "C", "C", "C", "C", "C", "C", "C", "C", "C", "C", "C", "C", "C", "C", "C", "C", "C", "C", "C", "C", "C", "C", "C", "C", "C", "C", "C", "C", "C", "C", "C", "C", "C", "C", "C", "C", "C", "C", "C", "C", "C", "C", "C", "C", "C", "C", "C", "C", "C", "C", "C", "C", "C", "C", "C", "C", "C", "C", "C", "C", "C", "C", "C", "C", "C", "C", "C", "C", "C", "C", "C", "C", "C", "C", "C", "C", "C", "C", "C", "C", "C", "C", "C", "C", "C", "C", "C", "C", "C", "C", "C", "C", "C", "C", "C", "C", "C", "C", "C", "C", "C", "C", "C", "C", "C", "C", "C", "C", "C", "C", "C", "C", "C", "C", "C", "C", "C", "C", "C", "H", "H", "H", "H", "H", "H", "H", "Ca", "Mg", "Ca", "Mg", "Mg", "Mg", "Ca", "Mg", "Ca", "Mg", "Mg", "Mg", "Ca", "Mg", "Ca", "Mg", "Mg", "Mg", "Ca", "Mg", "Ca"], "cartesian_positions_angstrom": [[-0.658, 1.835, -17.104], [-3.144, -0.316, -17.097], [-3.759, 2.91, -17.094], [-1.28, 5.104, -15.315], [-3.786, -2.154, -14.693], [-2.486, 1.46, -14.227], [-2.524, 4.358, -11.612], [-5.022, -0.002, -11.608], [-1.253, 2.188, -11.6], [-2.522, -0.003, -11.6], [-3.784, 2.202, -11.602], [0.006, 0.019, -11.608], [-3.78, -2.188, -11.598], [-2.519, 4.359, -10.507], [-5.032, 0.002, -10.503], [-1.259, 6.55, -10.504], [-2.518, 0.005, -10.491], [-3.778, -2.179, -10.494], [-1.262, 2.184, -10.49], [-3.78, 2.19, -10.49], [-1.258, 5.09, -10.022], [-5.038, 2.913, -10.011], [-3.778, 0.732, -10.016], [-2.519, 2.913, -10.012], [-1.258, 0.73, -10.014], [-5.035, -1.449, -10.02], [-2.514, -1.455, -10.017], [-3.782, 0.73, -8.47], [-1.264, 5.091, -8.476], [-2.519, -1.454, -8.471], [-5.036, -1.449, -8.474], [-2.52, 2.912, -8.466], [-1.261, 0.729, -8.468], [-5.038, 2.911, -8.468], [-3.781, 3.635, -7.955], [-5.037, -2.903, -7.959], [-3.776, -0.723, -7.959], [-1.26, 3.637, -7.959], [-1.263, -0.724, -7.955], [-2.522, 1.456, -7.957], [-5.04, 1.458, -7.957], [-3.779, -0.723, -6.419], [-1.26, 3.638, -6.419], [-1.261, -0.724, -6.416], [-2.522, 1.454, -6.416], [-3.778, 3.635, -6.414], [-5.038, 1.456, -6.417], [-5.037, -2.902, -6.417], [-3.777, -2.176, -5.905], [-5.037, 0.003, -5.904], [-2.518, 4.362, -5.903], [-6.296, 2.184, -5.903], [-3.779, 2.182, -5.902], [-1.263, 2.184, -5.908], [-2.521, 0.001, -5.904], [-2.519, 0.001, -4.363], [-5.04, -0.001, -4.364], [-0.002, 0.003, -4.363], [-3.78, 2.18, -4.363], [-2.518, 4.362, -4.362], [-1.261, 2.18, -4.368], [-3.78, -2.18, -4.365], [-5.04, -1.455, -3.85], [-1.26, 5.091, -3.849], [-3.78, 0.726, -3.851], [-5.037, 2.908, -3.85], [-1.26, 0.728, -3.851], [-2.519, 2.905, -3.852], [-2.52, -1.454, -3.85], [-5.036, -1.454, -2.313], [-1.259, 5.088, -2.313], [-3.777, 0.727, -2.313], [-5.036, 2.907, -2.313], [-1.259, 0.727, -2.313], [-2.518, 2.907, -2.313], [-2.518, -1.454, -2.313], [-3.777, -0.727, -1.799], [-5.036, 1.454, -1.799], [-2.518, 1.454, -1.799], [-3.777, 3.634, -1.799], [-5.036, -2.907, -1.799], [-1.259, 3.634, -1.799], [-1.259, -0.727, -1.799], [-3.777, -0.727, -0.257], [-5.036, 1.454, -0.257], [-2.518, 1.454, -0.257], [-3.777, 3.634, -0.257], [-5.036, -2.907, -0.257], [-1.259, 3.634, -0.257], [-1.259, -0.727, -0.257], [-2.518, 0.0, 0.257], [-3.777, 2.18, 0.257], [-1.259, 2.18, 0.257], [-2.518, 4.361, 0.257], [-3.777, -2.18, 0.257], [-5.036, 0.0, 0.257], [-1.259, 6.541, 0.257], [-2.518, 0.0, 1.799], [-3.777, 2.18, 1.799], [-1.259, 2.18, 1.799], [-2.518, 4.361, 1.799], [-3.777, -2.18, 1.799], [-5.036, 0.0, 1.799], [-1.259, 6.541, 1.799], [-1.259, 0.727, 2.313], [-2.518, 2.907, 2.313], [-5.036, -1.454, 2.313], [-1.259, 5.088, 2.313], [-2.518, -1.454, 2.313], [-3.777, 0.727, 2.313], [-5.036, 2.907, 2.313], [-1.26, 0.719, 3.855], [-2.518, 2.899, 3.851], [-5.032, -1.462, 3.85], [-1.26, 5.083, 3.853], [-2.518, -1.465, 3.854], [-3.776, 0.719, 3.854], [-5.038, 2.897, 3.853], [-5.036, -2.914, 4.366], [-1.261, -0.735, 4.366], [-1.258, 3.626, 4.362], [-3.777, 3.622, 4.366], [-3.775, -0.735, 4.365], [-5.034, 1.445, 4.366], [-2.519, 1.448, 4.366], [-1.256, -0.736, 5.907], [-1.256, 3.626, 5.906], [-5.034, -2.915, 5.905], [-3.775, 3.624, 5.907], [-5.034, 1.442, 5.907], [-3.777, -0.736, 5.906], [-2.518, 1.446, 5.907], [-2.516, -0.009, 6.416], [-2.516, 4.352, 6.416], [-3.776, -2.191, 6.417], [-1.256, 2.171, 6.415], [0.002, -0.006, 6.416], [-5.033, -0.008, 6.423], [-3.777, 2.171, 6.419], [-2.519, -0.01, 7.964], [-1.255, 2.169, 7.962], [-3.776, -2.193, 7.964], [-2.518, 4.35, 7.962], [-5.032, -4.372, 7.965], [-5.036, -0.014, 7.967], [-3.779, 2.168, 7.966], [-1.259, 0.714, 8.439], [-3.778, 0.714, 8.44], [-1.258, 5.075, 8.444], [-2.518, -1.463, 8.446], [-2.518, 2.894, 8.44], [-5.033, 2.897, 8.453], [-5.033, -1.465, 8.451], [-1.244, 0.704, 9.547], [-1.262, 5.076, 9.547], [-2.521, -1.45, 9.549], [-3.793, 0.711, 9.549], [-5.036, 2.897, 9.557], [-5.036, -1.47, 9.554], [-2.52, 2.906, 9.548], [-2.522, 1.443, 12.14], [-1.268, 5.078, 12.617], [-3.776, -2.191, 13.236], [-4.387, 1.082, 15.014], [-1.283, 0.012, 15.016], [-1.902, 3.23, 15.015], [-3.787, -2.198, 16.913], [-1.266, 5.072, 17.474], [-2.525, 1.441, 18.082], [-3.17, 4.703, 19.942], [-5.037, -0.754, 19.945], [-5.671, 2.532, 19.944], [-2.524, 1.435, 21.821], [-1.271, 5.066, 22.404], [-3.784, -2.207, 22.984], [-1.277, -0.013, 24.866], [-1.903, 3.234, 24.866], [-4.408, 1.068, 24.863], [-3.796, -2.21, 26.722], [-1.268, 5.06, 27.332], [-2.535, 1.426, 27.894]]}, "structure_relaxed_in_r2scan": {"lattice_angstrom": [[-1.259, 6.541, 0.0], [-5.035, -4.361, 0.0], [-1.287, -3.702, 47.067]], "species": ["Mg", "Mg", "Mg", "Ca", "Mg", "Ca", "H", "H", "H", "H", "H", "H", "H", "C", "C", "C", "C", "C", "C", "C", "C", "C", "C", "C", "C", "C", "C", "C", "C", "C", "C", "C", "C", "C", "C", "C", "C", "C", "C", "C", "C", "C", "C", "C", "C", "C", "C", "C", "C", "C", "C", "C", "C", "C", "C", "C", "C", "C", "C", "C", "C", "C", "C", "C", "C", "C", "C", "C", "C", "C", "C", "C", "C", "C", "C", "C", "C", "C", "C", "C", "C", "C", "C", "C", "C", "C", "C", "C", "C", "C", "C", "C", "C", "C", "C", "C", "C", "C", "C", "C", "C", "C", "C", "C", "C", "C", "C", "C", "C", "C", "C", "C", "C", "C", "C", "C", "C", "C", "C", "C", "C", "C", "C", "C", "C", "C", "C", "C", "C", "C", "C", "C", "C", "C", "C", "C", "C", "C", "C", "C", "C", "C", "C", "C", "C", "C", "C", "C", "C", "C", "C", "C", "C", "H", "H", "H", "H", "H", "H", "H", "Ca", "Mg", "Ca", "Mg", "Mg", "Mg", "Ca", "Mg", "Ca", "Mg", "Mg", "Mg", "Ca", "Mg", "Ca", "Mg", "Mg", "Mg", "Ca", "Mg", "Ca"], "cartesian_positions_angstrom": [[-0.657, 1.849, -17.337], [-3.127, -0.314, -17.325], [-3.733, 2.914, -17.334], [-1.253, 5.097, -15.563], [-3.788, -2.207, -14.849], [-2.509, 1.466, -14.489], [-2.521, 4.37, -11.616], [-5.042, -0.005, -11.617], [-1.252, 2.178, -11.62], [-2.521, 0.002, -11.618], [-3.776, 2.186, -11.616], [0.008, -0.002, -11.616], [-3.777, -2.178, -11.617], [-2.517, 4.363, -10.512], [-5.037, 0.002, -10.513], [-1.258, 6.538, -10.513], [-2.519, -0.0, -10.512], [-3.777, -2.179, -10.514], [-1.257, 2.182, -10.514], [-3.777, 2.182, -10.51], [-1.259, 5.088, -10.025], [-5.036, 2.907, -10.026], [-3.776, 0.728, -10.027], [-2.517, 2.906, -10.027], [-1.258, 0.727, -10.029], [-5.035, -1.452, -10.026], [-2.518, -1.453, -10.026], [-3.775, 0.73, -8.476], [-1.259, 5.088, -8.476], [-2.516, -1.453, -8.479], [-5.036, -1.453, -8.479], [-2.516, 2.905, -8.476], [-1.261, 0.728, -8.477], [-5.037, 2.906, -8.478], [-3.776, 3.635, -7.968], [-5.036, -2.906, -7.965], [-3.776, -0.728, -7.967], [-1.257, 3.634, -7.965], [-1.259, -0.726, -7.964], [-2.517, 1.454, -7.963], [-5.036, 1.453, -7.964], [-3.777, -0.726, -6.424], [-1.259, 3.634, -6.422], [-1.258, -0.726, -6.422], [-2.518, 1.454, -6.423], [-3.776, 3.634, -6.425], [-5.036, 1.454, -6.423], [-5.036, -2.908, -6.422], [-3.776, -2.181, -5.91], [-5.035, 0.001, -5.909], [-2.517, 4.362, -5.91], [-6.294, 2.18, -5.91], [-3.777, 2.18, -5.91], [-1.259, 2.181, -5.908], [-2.517, -0.0, -5.909], [-2.518, -0.0, -4.368], [-5.036, 0.001, -4.368], [-0.0, -0.002, -4.37], [-3.776, 2.181, -4.37], [-2.517, 4.361, -4.368], [-1.258, 2.18, -4.367], [-3.776, -2.18, -4.369], [-5.034, -1.453, -3.855], [-1.258, 5.088, -3.855], [-3.776, 0.728, -3.855], [-5.036, 2.907, -3.856], [-1.258, 0.726, -3.856], [-2.517, 2.907, -3.855], [-2.518, -1.454, -3.856], [-5.036, -1.454, -2.313], [-1.259, 5.088, -2.313], [-3.777, 0.727, -2.313], [-5.036, 2.907, -2.313], [-1.259, 0.727, -2.313], [-2.518, 2.907, -2.313], [-2.518, -1.454, -2.313], [-3.777, -0.727, -1.799], [-5.036, 1.454, -1.799], [-2.518, 1.454, -1.799], [-3.777, 3.634, -1.799], [-5.036, -2.907, -1.799], [-1.259, 3.634, -1.799], [-1.259, -0.727, -1.799], [-3.777, -0.727, -0.257], [-5.036, 1.454, -0.257], [-2.518, 1.454, -0.257], [-3.777, 3.634, -0.257], [-5.036, -2.907, -0.257], [-1.259, 3.634, -0.257], [-1.259, -0.727, -0.257], [-2.518, 0.0, 0.257], [-3.777, 2.18, 0.257], [-1.259, 2.18, 0.257], [-2.518, 4.361, 0.257], [-3.777, -2.18, 0.257], [-5.036, 0.0, 0.257], [-1.259, 6.541, 0.257], [-2.518, 0.0, 1.799], [-3.777, 2.18, 1.799], [-1.259, 2.18, 1.799], [-2.518, 4.361, 1.799], [-3.777, -2.18, 1.799], [-5.036, 0.0, 1.799], [-1.259, 6.541, 1.799], [-1.259, 0.727, 2.313], [-2.518, 2.907, 2.313], [-5.036, -1.454, 2.313], [-1.259, 5.088, 2.313], [-2.518, -1.454, 2.313], [-3.777, 0.727, 2.313], [-5.036, 2.907, 2.313], [-1.26, 0.724, 3.855], [-2.517, 2.906, 3.855], [-5.036, -1.456, 3.855], [-1.26, 5.087, 3.854], [-2.519, -1.455, 3.854], [-3.777, 0.725, 3.854], [-5.036, 2.906, 3.855], [-5.036, -2.909, 4.368], [-1.26, -0.729, 4.368], [-1.258, 3.633, 4.368], [-3.776, 3.633, 4.367], [-3.776, -0.728, 4.368], [-5.035, 1.451, 4.368], [-2.518, 1.452, 4.368], [-1.259, -0.731, 5.909], [-1.258, 3.631, 5.91], [-5.035, -2.91, 5.909], [-3.776, 3.63, 5.909], [-5.034, 1.451, 5.91], [-3.775, -0.731, 5.91], [-2.516, 1.451, 5.91], [-2.516, -0.003, 6.423], [-2.517, 4.356, 6.421], [-3.775, -2.185, 6.422], [-1.257, 2.177, 6.422], [0.0, -0.004, 6.421], [-5.033, -0.003, 6.422], [-3.774, 2.177, 6.422], [-2.516, -0.004, 7.973], [-1.257, 2.178, 7.972], [-3.776, -2.184, 7.972], [-2.516, 4.358, 7.97], [-5.034, -4.365, 7.97], [-5.034, -0.004, 7.971], [-3.777, 2.177, 7.972], [-1.258, 0.724, 8.455], [-3.775, 0.723, 8.453], [-1.256, 5.084, 8.459], [-2.516, -1.457, 8.46], [-2.517, 2.903, 8.454], [-5.035, 2.903, 8.459], [-5.035, -1.456, 8.459], [-1.246, 0.715, 9.562], [-1.256, 5.085, 9.562], [-2.514, -1.458, 9.564], [-3.786, 0.717, 9.56], [-5.038, 2.898, 9.563], [-5.036, -1.451, 9.563], [-2.516, 2.916, 9.562], [-2.524, 1.442, 12.358], [-1.254, 5.123, 12.718], [-3.78, -2.18, 13.418], [-4.378, 1.068, 15.183], [-1.302, 0.004, 15.188], [-1.909, 3.226, 15.174], [-3.769, -2.165, 17.034], [-1.272, 5.047, 17.569], [-2.542, 1.433, 18.146], [-3.182, 4.713, 20.01], [-5.01, -0.758, 20.012], [-5.656, 2.556, 20.013], [-2.541, 1.434, 21.852], [-1.271, 5.058, 22.44], [-3.786, -2.223, 23.028], [-1.307, -0.028, 24.871], [-1.921, 3.2, 24.869], [-4.396, 1.039, 24.871], [-3.788, -2.219, 26.748], [-1.268, 5.067, 27.326], [-2.552, 1.38, 27.862]]}}], "notes_on_the_results": {"notes": ["the search could add or remove atoms at the chemical potentials given, as if from a reservoir, and the interface energy includes what that gained; had the two crystals been their only source, with pure elements left over, the same cells would give −0.29 J/m², or less if those elements reacted in turn"]}, "run_times": ["structure search with the learned potential PET-MAD (181 atoms): 1,234 s on 16 vCPUs (AMD EPYC).", "r²SCAN relaxation in our DFT code (181 atoms): 259 s on 16 vCPUs (Intel Xeon).", "r²SCAN single point in our DFT code (181 atoms): 1,071 s on 16 vCPUs (Intel Xeon)."]}